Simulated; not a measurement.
{"formula": "MoTe2", "space_group": "P-6m2", "property": "phonon spectrum", "method": {"name": "harmonic phonons by finite displacements in r²SCAN+rVV10", "program": "Our DFT code for the forces and phonopy 4.13 for the interpolation, with our own scripts for the force constants and sums", "known_error": "In our tests of r²SCAN, 11 of 136 crystals with a measured structure had an imaginary mode, and in 7 crystals whose lowest mode was at 20i to 73i cm⁻¹, VASP's lay within 9 cm⁻¹ of it."}, "notes": ["The force constants are from frozen waves at 8 distinct wavevectors, on a superlattice that is at least 14 Å across.", "The LO–TO splitting is from Born charges and ε∞ found by perturbation theory in our DFT code with r²SCAN.", "The zone's boundary is listed only where a wave doubles the cell.", "The dispersion's lines are in the reciprocal axes of the conventional cell, and run from Γ up to the wave that doubles the primitive cell. A point with * is interpolated, which is least sure for the lowest branches, and can make a real mode imaginary. At ζ = 0 the longitudinal modes have their shift for that direction.", "A negative frequency is an imaginary one.", "The values leave out spin–orbit coupling.", "The remaining notes are on the crystal's structure and ground state.", "Without spin–orbit coupling, a narrow gap in r²SCAN+rVV10 of a compound of Sb, Te, Hg or Tl can be too wide as well as too narrow."], "caution": "Some of these results are doubtful; see the notes after them.", "values": {"has_imaginary_modes": true, "most_imaginary_frequency_cm-1": -8, "most_imaginary_at": "A", "highest_frequency_cm-1": 293, "optical_frequencies_at_gamma_cm-1": [7, 7, 20, 20, 27, 31, 118, 118, 119, 119, 120, 120, 175, 175, 177, 238, 238, 238, 238, 238, 238, 290, 293, 293], "frequencies_at_zone_boundary_cm-1": {"A": [-8, -8, 12, 12, 15, 18, 20, 20, 34, 118, 118, 119, 119, 120, 120, 174, 176, 177, 238, 238, 238, 238, 238, 238, 293, 293, 293], "L": [77, 78, 80, 103, 103, 105, 107, 107, 109, 132, 132, 134, 150, 150, 154, 164, 165, 166, 234, 234, 235, 241, 241, 241, 256, 256, 256], "M": [77, 78, 80, 102, 105, 105, 106, 108, 109, 132, 133, 134, 149, 152, 153, 165, 165, 166, 234, 234, 235, 241, 241, 241, 256, 256, 256]}, "dispersion_cm-1": {"(ζ, 0, 0)": {"ζ = 0": [0, 0, 0, 7, 7, 20, 20, 27, 31, 118, 118, 119, 119, 120, 120, 175, 175, 177, 238, 238, 238, 238, 238, 248, 290, 293, 293], "ζ = 1/4": [53, 58, 58, 59, 59, 62, 93, 94, 95, 126, 127, 127, 144, 146, 147, 161, 162, 163, 239, 239, 239, 244, 244, 245, 274, 275, 275], "ζ = 1/2": [77, 78, 80, 102, 105, 105, 106, 108, 109, 132, 133, 134, 149, 152, 153, 165, 165, 166, 234, 234, 235, 241, 241, 241, 256, 256, 256]}, "(ζ, ζ, 0)": {"ζ = 0": [0, 0, 0, 7, 7, 20, 20, 27, 31, 118, 118, 119, 119, 120, 120, 175, 175, 177, 238, 238, 238, 238, 238, 248, 290, 293, 293], "ζ = 1/3*": [65, 68, 68, 106, 108, 110, 118, 119, 120, 143, 144, 145, 151, 152, 153, 153, 153, 154, 221, 221, 222, 249, 250, 250, 254, 255, 255], "ζ = 1/2": [77, 78, 80, 102, 105, 105, 106, 108, 109, 132, 133, 134, 149, 152, 153, 165, 165, 166, 234, 234, 235, 241, 241, 241, 256, 256, 256]}, "(0, 0, ζ)": {"ζ = 0": [0, 0, 0, 7, 7, 20, 20, 27, 31, 118, 118, 119, 119, 120, 120, 175, 175, 177, 238, 238, 238, 238, 238, 238, 293, 293, 293], "ζ = 1/4*": [-7, -7, 8, 10, 10, 20, 20, 23, 33, 118, 118, 119, 119, 120, 120, 174, 176, 177, 238, 238, 238, 238, 238, 238, 293, 293, 293], "ζ = 1/2": [-8, -8, 12, 12, 15, 18, 20, 20, 34, 118, 118, 119, 119, 120, 120, 174, 176, 177, 238, 238, 238, 238, 238, 238, 293, 293, 293]}}, "density_of_states": {"bin_width_cm-1": 20, "percent_of_modes": [0, 2, 3, 9, 9, 10, 10, 17, 6, 0, 0, 11, 16, 5, 2], "percent_imaginary": "<0.1"}, "mean_frequency_cm-1": null, "zero_point_energy_meV_per_atom": null, "vibrational_entropy_J_per_K_mol_atoms": null, "isochoric_heat_capacity_J_per_K_mol_atoms": null}, "measured": ["Measured on MoTe2 (P63/mmc): highest zone-centre phonon 290 cm⁻¹ (micro-Raman)."], "structure": {"cell": {"a": 3.54, "c": 22.015}, "sites": [["Mo", "1a", 0, 0, 0], ["Mo", "2h", "1/3", "2/3", 0.3222], ["Te", "2g", 0, 0, 0.2406], ["Te", "2g", 0, 0, 0.4037], ["Te", "2h", "1/3", "2/3", 0.0815]], "relaxed_in": "r²SCAN+rVV10", "starting_structure": "a calculated one from the Alexandria database"}, "ground_state": {"method": "r²SCAN+rVV10", "program": "our DFT code", "energy_above_hull_meV_per_atom": 11, "magnetic_order": "none"}, "notes_on_the_results": {"notes": ["There are imaginary modes at 1 of the 8 wavevectors that were calculated. The lowest calculated mode is 8i cm⁻¹ at A. It has 73% of its kinetic energy on Te and 27% on Mo, and moves the atoms mostly perpendicular to c. So the crystal would probably distort at 0 K, unless zero-point motion prevents it. Heat can make such a structure stable, which harmonic phonons can't show.", "The optical frequencies at Γ are without the shift of the longitudinal modes, which takes none above the highest.", "The sums over the modes don't count as values, since they need every mode to be real. With every imaginary mode taken as a real one of the same size, the sums over the zone give a mean frequency of 159 cm⁻¹, a zero-point energy of 29.5 meV per atom, and at 298 K an entropy of 35.3 and a heat capacity of 23.6 J/(K·mol of atoms). The lowest gap in the spectrum runs from 177 to 221 cm⁻¹.", "The remaining notes are on the crystal's structure and ground state.", "The crystal lies 11 meV per atom above another structure of this formula, a measured one (COD 9009147) in space group P6_3/mmc."]}, "run_times": {"this_property": ["Our DFT code, r²SCAN+rVV10 single point (9 atoms, 288 k-points): 20 s on 4 vCPUs (AMD EPYC).", "Our DFT code, r²SCAN+rVV10 single point, 15 runs: from 16 s (9 atoms, 288 k-points) to 51 s (18 atoms, 144 k-points) on 16 vCPUs (AMD EPYC), summing to 7.3 min.", "Our DFT code, r²SCAN+rVV10 single point, 50 runs: from 33 s (18 atoms, 144 k-points) to 1.9 min (36 atoms, 72 k-points) on 16 vCPUs, summing to 58 min.", "Our DFT code, r²SCAN DFPT permittivity and Born charges with their ground state (9 atoms, 162 k-points, further k-points of its own for the field's response): 23 s on 16 vCPUs (AMD EPYC).", "phonopy, phonon spectrum and thermal properties from given force constants (9 atoms): 3 s on 4 vCPUs (AMD EPYC).", "phonopy, phonon density of states from given force constants (9 atoms): 3 s on 4 vCPUs (Intel Xeon).", "phonopy, phonon dispersion from given force constants (9 atoms): 1 s on 4 vCPUs (Intel Xeon).", "Together these used 18 vCPU-hours."]}}